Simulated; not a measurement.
{"reaction": "ZrCl3(OiPr) → ZrCl3 + OiPr", "what": "Loss of OiPr from trichloro(isopropoxo)zirconium as a radical, in the gas", "ligands": {"OiPr": "isopropoxo"}, "about": "Each species is calculated as one uncharged molecule in vacuum, in its lowest form found, whatever its form in a real solid, liquid or vapour. Molecules are chosen to fill series, and some have never been made.", "series": ["Loss of OiPr from MCl3(OiPr) as a radical, in the gas", "Loss of X from ZrCl3X as a radical, in the gas", "Loss of OiPr from Zr(OiPr)Z3 as a radical, in the gas", "Loss of OiPr from Zr(OiPr)ₙCl₄₋ₙ as a radical, in the gas"], "method": {"program": "The DFT code, in Gaussian basis sets, with all electrons and scalar relativity (X2C).", "structures": "Shapes, conformers and spins were searched with the learned potential OrbMol-v2. The lowest few of each spin were then relaxed in PBE0-D3(BJ), which also gave the harmonic vibrations. That used x2c-TZVPPall on C and H, and the energies' basis on other atoms.", "energies": "Single points on those structures, each with a search for lower electronic states, in x2c-TZVPPall (quadruple zeta from K on) with added diffuse functions, and with no counterpoise correction. Open shells are unrestricted, and so is a singlet where that lowers it. Each species has the spin that is lowest in ωB97M-V, which is the main method. ωB97M(2) is a double hybrid. Its second-order term can fail badly for a partly filled d shell, above all in the first row.", "CCSD(T)": "On restricted Hartree–Fock orbitals, in x2c-TZVPPall, plus MP2's change on going to x2c-QZVPPall with added diffuse functions. Hf to Hg instead have cc-pwCVTZ-PP and cc-pwCVQZ-PP, with core potentials. The valence is correlated, with any shells just under it, and the rest is frozen. It isn't extrapolated to a complete basis.", "thermal_terms": "An ideal gas at 1 bar, of rigid rotors with PBE0-D3(BJ)'s unscaled harmonic vibrations. The entropy of modes under about 100 cm⁻¹ is damped by Grimme's formula. Only one conformer counts, so entropies and free energies of floppy molecules are rough. All the methods share these terms, and the spin–orbit shift.", "charges_and_bond_orders": "Intrinsic charges and spin populations come from the DFT code's own form of intrinsic atomic orbitals, and bond orders are Wiberg–Mayer indices in similar orbitals.", "spin_orbit_coupling": "Its shift is that of self-consistent two-component PBE0, in a triple-zeta basis with spin–orbit core potentials on heavy atoms. A light degenerate radical has its first-order lowering instead, and a free F, Cl or Br atom has its hydride's shift plus that lowering (an atom's from the DFT code's built-in PBE atom)."}, "check_against_measurements": "This reaction counts as unchecked, as the check had too few cases like it. On 30 measured transition metals' bond enthalpies (nearly all to F, Cl or methyl, and none of them to Zr or Hf), ωB97M-V is off by a mean of 18 kJ/mol (4.8%), and passes the marks that were set beforehand.", "check_of_the_search": "Of 139 random reactions that were searched again, with 2.5 times the effort and other random starts, 0 of 263 species and 2 of 32 saddles came out over 4 kJ/mol lower. The largest fall in a barrier was 41 kJ/mol (13%). The reaction enthalpies moved by a mean of 0.1 kJ/mol (0.04%). That leaves out 1 whose repeat hadn't ended.", "products_less_reactants": {"enthalpy_at_298_K_kJ_per_mol": {"ωB97M-V": 491.3, "PBE0-D3(BJ)": 480.0, "r²SCAN-D4": 478.9, "ωB97M(2)": 501.1, "CCSD(T)": 504.2}, "agreement": "The 5 values agree on its sign. They span 25 kJ/mol, or 5% of ωB97M-V's.", "its_parts_kJ_per_mol": {"ωB97M-V electronic energy": 502.3, "spin–orbit shift": -0.2, "PBE0-D3(BJ) zero-point energy": -10.7, "heating to 298 K": -0.1}, "PBE0-D3(BJ)_entropy_at_298_K_J_per_mol_K": 168, "ωB97M-V_Gibbs_energy_at_1_bar_kJ_per_mol": {"298 K": 441, "500 K": 405, "700 K": 369}, "D3(BJ)_dispersion's_part_of_PBE0's_value_kJ_per_mol": 13.1}, "the_broken_bond_in_PBE0-D3(BJ)": {"ligand": "OiPr", "distances_Å": {"Zr–O": 1.859}, "bond_order": 1.2, "relaxed_force_constant_N_per_m": 468, "ligand's_intrinsic_charge_e": -0.22, "ligand's_Bader_charge_e": -0.53, "electronic_energy_to_part_the_unrelaxed_fragments_kJ_per_mol": 518, "their_relaxation_afterwards_kJ_per_mol": {"the rest": -21, "the ligand": -7}}, "ceilings_on_the_rate": {"method": "A rough ceiling, as no path was searched: the equilibrium constant, times the rate at which the two products would rejoin if every collision of hard spheres 5 Å across did so, and at most kT/h. A barrier to rejoining, a change of spin or the need to line up makes the real rate lower, perhaps by powers of ten. It's the forward rate alone, in the high-pressure limit, so a small molecule at a reactor's pressure can be far slower, and a surface far faster. The rates aren't checked against measurements, and an error of 10 kJ/mol changes one 8-fold at 300 °C. The methods share their entropies, whose error can be tenfold too, and isn't in the spread.", "200 °C": {"log10_of_the_rate_per_s": {"ωB97M-V": -35.5, "PBE0-D3(BJ)": -34.2, "r²SCAN-D4": -34.1, "ωB97M(2)": -36.6, "CCSD(T)": -36.9}, "spread_across_methods_in_powers_of_ten": 2.8, "in_ωB97M-V": {"set_by": "the products' parting", "ΔH_kJ_per_mol": 490, "log10_of_the_prefactor_of_exp(−ΔH/RT)_per_s": 18.6}}, "300 °C": {"log10_of_the_rate_per_s": {"ωB97M-V": -26.0, "PBE0-D3(BJ)": -25.0, "r²SCAN-D4": -24.9, "ωB97M(2)": -26.9, "CCSD(T)": -27.2}, "spread_across_methods_in_powers_of_ten": 2.3, "in_ωB97M-V": {"set_by": "the products' parting", "ΔH_kJ_per_mol": 488, "log10_of_the_prefactor_of_exp(−ΔH/RT)_per_s": 18.5}}, "400 °C": {"log10_of_the_rate_per_s": {"ωB97M-V": -19.3, "PBE0-D3(BJ)": -18.4, "r²SCAN-D4": -18.4, "ωB97M(2)": -20.1, "CCSD(T)": -20.3}, "spread_across_methods_in_powers_of_ten": 2.0, "in_ωB97M-V": {"set_by": "the products' parting", "ΔH_kJ_per_mol": 487, "log10_of_the_prefactor_of_exp(−ΔH/RT)_per_s": 18.5}}}, "species": [{"species": "ZrCl3(OiPr)", "name": "trichloro(isopropoxo)zirconium", "formula": "C3H7Cl3OZr", "spin": "singlet", "starts_relaxed": {"by the learned potential": 24, "by DFT, until clearly higher": 2}, "in_PBE0-D3(BJ)": {"bonds_to_the_centre": [{"ligand": "Cl", "count": 3, "distances_Å": {"Zr–Cl": 2.345}, "bond_order": 0.97, "relaxed_force_constant_N_per_m": 228, "ligand's_intrinsic_charge_e": -0.38}, {"ligand": "OiPr", "count": 1, "distances_Å": {"Zr–O": 1.859}, "bond_order": 1.2, "relaxed_force_constant_N_per_m": 468, "ligand's_intrinsic_charge_e": -0.22}], "angles_degrees": {"Cl–Zr–Cl": [111], "Cl–Zr–O": [108]}, "centre's_charge_e": {"intrinsic": 1.36, "Bader": 2.45}, "dipole_moment_D": 3.9, "highest_filled_level_eV": -8.98, "orbital_gap_eV": 7.21, "zero_point_energy_kJ_per_mol": 267.3, "entropy_at_298_K_J_per_mol_K": 473, "strongest_harmonic_infrared_bands_[cm⁻¹,km/mol]": [[411, 216], [446, 54], [1059, 176], [1171, 389], [1195, 110]], "atoms_Å": "Zr 0.000 0.000 0.000; Cl 2.088 0.769 0.742; Cl 0.042 -0.443 -2.302; Cl -1.694 1.538 0.516; C -0.426 -3.951 0.524; C -0.765 -2.821 1.471; C -2.235 -2.763 1.825; O -0.384 -1.592 0.879; H 0.637 -3.950 0.284; H -0.676 -4.910 0.979; H -0.992 -3.850 -0.404; H -0.171 -2.919 2.386; H -2.534 -3.678 2.338; H -2.839 -2.661 0.921; H -2.443 -1.916 2.479"}}, {"species": "ZrCl3", "name": "zirconium trichloride", "formula": "Cl3Zr", "spin": "doublet", "⟨S²⟩_in_ωB97M-V": 0.751, "starts_relaxed": {"by the learned potential": 16, "by DFT, until clearly higher": 5}, "in_PBE0-D3(BJ)": {"bonds_to_the_centre": [{"ligand": "Cl", "count": 3, "distances_Å": {"Zr–Cl": 2.327}, "bond_order": 1.03, "relaxed_force_constant_N_per_m": 235, "ligand's_intrinsic_charge_e": -0.36}], "angles_degrees": {"Cl–Zr–Cl": [120]}, "centre's_charge_e": {"intrinsic": 1.07, "Bader": 1.92}, "centre's_intrinsic_spin_population": 1.05, "dipole_moment_D": 0.0, "highest_filled_level_eV": -6.25, "orbital_gap_eV": 3.61, "zero_point_energy_kJ_per_mol": 8.6, "entropy_at_298_K_J_per_mol_K": 342, "strongest_harmonic_infrared_bands_[cm⁻¹,km/mol]": [[423, 245]], "atoms_Å": "Zr 0.000 0.000 0.000; Cl 0.529 -2.262 0.126; Cl -2.108 0.664 -0.728; Cl 1.581 1.598 0.600"}}, {"species": "OiPr", "name": "isopropoxyl radical", "formula": "C3H7O", "smiles": "CC(C)[O]", "spin": "doublet", "⟨S²⟩_in_ωB97M-V": 0.754}], "run_times": ["search over shapes, conformers and spins, with the learned potential OrbMol-v2, 3 runs (4 to 15 atoms): 11 to 58 s each on 4 vCPUs (AMD EPYC).", "PBE0-D3(BJ) relaxations and vibrations, in the DFT code (15 atoms): 312 s on 8 vCPUs (AMD EPYC).", "single points in four functionals, with PBE0's charges and bond orders, in the DFT code (15 atoms): 137 s on 8 vCPUs (AMD EPYC).", "PBE0-D3(BJ) relaxations and vibrations, in the DFT code, 2 runs (4 to 11 atoms): 35 to 356 s each on 4 vCPUs (AMD EPYC).", "single points in four functionals, with PBE0's charges and bond orders, in the DFT code, 2 runs (4 to 11 atoms): 49 to 59 s each on 4 vCPUs (AMD EPYC).", "PBE0 single points without and with spin–orbit coupling, in the DFT code (15 atoms): 19 s on 8 vCPUs (AMD EPYC).", "CCSD(T) in a triple-zeta basis, and MP2 in a quadruple-zeta one, in the DFT code (15 atoms): 389 s on 16 vCPUs (AMD EPYC).", "PBE0 single points without and with spin–orbit coupling, in the DFT code, 2 runs (4 to 11 atoms): 27 to 33 s each on 4 vCPUs (AMD EPYC).", "CCSD(T) in a triple-zeta basis, and MP2 in a quadruple-zeta one, in the DFT code, 2 runs (4 to 11 atoms): 82 to 95 s each on 8 vCPUs (AMD EPYC).", "PBE0-D3(BJ) single points of the two unrelaxed fragments, in the DFT code (11 atoms): 19 s on 4 vCPUs (AMD EPYC)."]}